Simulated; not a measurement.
{"formula": "NaBa4CuO4(CO3)2", "space_group": "I-42m", "property": "piezoelectric response", "method": {"name": "r²SCAN, from the Berry phases and stresses of strained cells, the Born charges and the vibrations at Γ, at 0 K", "program": "dft", "known_error": "In our tests of r²SCAN on three crystals like wurtzite, d₃₃ was 2 to 20% from the measured one, and a soft crystal's coefficients, or those whose electrons' and atoms' parts largely cancel, can be much further off."}, "notes": ["The coefficients are the independent ones of one domain, in Voigt's notation, with x along a and y in the plane of a and b. e is for a held strain, and d for a free crystal. Both change sign in the inverted crystal.", "The remaining notes are on the crystal's structure and ground state.", "In our tests on oxides and fluorides of Cu or Ag that is beyond divalent, the gap in r²SCAN was typically 45 to 65% narrower than HSE06's, which may itself be too wide."], "caution": "Some of these results are doubtful; see the notes after them.", "structure": {"cell": {"a": 5.826, "c": 15.427}, "sites": [["Na", "2a", 0, 0, 0], ["Ba", "8h", 0, 0.5, 0.1173], ["Cu", "2b", 0, 0, 0.5], ["C", "4e", 0, 0, 0.2322], ["O", "4e", 0, 0, 0.148], ["O", "8i", 0.1367, 0.1367, 0.2722], ["O", "8i", 0.2229, 0.2229, 0.5024]], "relaxed_in": "r²SCAN", "starting_structure": "a calculated one from the Materials Project"}, "values": {"largest_longitudinal_e_C_per_m2": 0.61, "largest_longitudinal_d_pC_per_N": null, "largest_shear_d_pC_per_N": null, "size_of_hydrostatic_d_pC_per_N": 0.0, "largest_longitudinal_g_mV_m_per_N": null, "largest_thickness_coupling_k2_percent": null, "largest_shear_thickness_coupling_k2_percent": null, "largest_clamped_film_e31f_C_per_m2": null, "largest_harvesting_figure_GPa": null, "e_C_per_m2": {"e14": 0.73, "e36": 0.12}, "d_pC_per_N": null, "elastic_constants_GPa": {"C11": 147, "C12": 49.5, "C13": 40.3, "C33": 139, "C44": 19.9, "C66": 52.1}}, "ground_state": {"method": "r²SCAN", "program": "dft", "energy_above_hull_meV_per_atom": 0, "magnetic_order": "none"}, "notes_on_the_results": {"notes": ["Strain coefficients, for a free crystal, as calculated but too unsure to count: d₁₄ = 36.6 and d₃₆ = 2.4 pC/N.", "The longitudinal e is largest in size along (x, y, z) = (0.58, 0.58, 0.58), at +0.61 C/m². Of that, −0.16 comes from the electrons with the atoms held, and +0.77 from the atoms' shifts, to which the vibration at 41 cm⁻¹ (82% O and 14% Ba, by kinetic energy) gives +0.39.", "The coupling k² of a plate's longitudinal thickness vibration is too unsure to count as a result, since a strain or a vibration is so soft that a small error in its stiffness would change it by more than a quarter. A shear thickness vibration's k² is too unsure to count as a result, since a small error in the forces would change it by more than a quarter.", "A clamped film's transverse coefficient e₃₁,f is too unsure to count as a result, since a small error in the forces would change it by more than a quarter.", "The strain coefficients d are too unsure to count one by one, since together they would change by more than a quarter with C₁₁, C₂₂, … C₆₆ each 1 GPa stiffer and the vibrations stiffer by their likely error. Most of that change comes from the vibrations, the lowest of which is at 41 cm⁻¹. So stiffened, the largest longitudinal d would be 9.6 pC/N, a plate's largest voltage coefficient g would be 85.4 mV m/N and the largest shear coefficient would be 23.8 pC/N. The crystal isn't polar, so an equal pressure on all sides gives no polarisation.", "Without the outer atoms of its molecular groups or complex anions, the crystal is within 0.2 Å of having an inversion centre. So the effect rests on the orientation that those have here.", "Those oversensitive figures came out as follows: the longitudinal k² 2.7%, the shear k² 18.7%, e₃₁,f 1.04 C/m², e₃₁,f²/ε 9.0 GPa, the largest longitudinal d 14.6 pC/N, a plate's largest g 114.3 mV m/N and the largest shear coefficient 36.6 pC/N."]}, "run_times": {"this_property": ["r²SCAN DFPT Γ-point phonons, permittivity and Born charges with their ground state (18 atoms, 75 k-points, further k-points of its own for the field's response): 71 s on 16 vCPUs (Intel Xeon).", "r²SCAN single point with Berry-phase polarisation, 3 runs (18 atoms, 5×5×5 k-mesh): 32 to 45 s each on 4 vCPUs (Intel Xeon), summing to 2.0 min.", "r²SCAN single point with Berry-phase polarisation, 2 runs (18 atoms, 5×5×5 k-mesh): 13 to 18 s each on 16 vCPUs (Intel Xeon).", "Together these used 35 vCPU-minutes."]}}